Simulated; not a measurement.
{"series": "CH2C(O)CHC(CH2)O* → CH2CCHC(CH2)O* + O*, on the clean faces of conductors", "what_changes": "the face", "about": "These values are gathered from the members' own records, and the series may have further members that aren't given here. A pair of members is compared in the methods that have both. The methods disagree on it if two put it in opposite orders, each by more than any stated margin, and it's otherwise too close to tell if one is within that margin. Signs are counted likewise. A percentage is null where the mean size is within the margin. Agreement between methods doesn't show that they're right.", "quantities": [{"quantity": "the reaction's energy, in eV", "methods_and_checks": ["Plane-wave PAW DFT. rev-vdW-DF2 made the structures and vibrations, from starts that learned potentials proposed, and r²SCAN+rVV10, optB88-vdW and RPBE are single points on those structures. optB88-vdW is close kin to rev-vdW-DF2, so their agreement shows little, and RPBE has no dispersion, so it binds large fragments too weakly. A star marks what is adsorbed. Each fragment is alone in its cell on a clean face, where a film that grows is crowded and rough. Energies are electronic, with no zero-point energy unless they say so. Against 9 binding energies of H, O and small molecules on Ru, Rh and Ir, derived from measurements, the mean absolute error was 0.33 eV (29% of the mean size) in rev-vdW-DF2, 0.49 (43%) in r²SCAN+rVV10, 0.33 (29%) in optB88-vdW and 0.29 (25%) in RPBE. In rev-vdW-DF2, all of them were too strong. RPBE's error is mostly that of NH₃ and two alkanes, which it binds too weakly or not at all. In rev-vdW-DF2, 7 differences between them of over 0.2 eV (0.61 on average) were 25% off, and 100% had the right sign. So rev-vdW-DF2 missed our pass mark (0.2 eV and 25%, with differences under 50% off and 85% right in sign). Trends between faces are barely tested. No measured case had a halogen, a precursor or a large ligand, or was on Mo or a compound."], "members": [{"member": "Mo(111)", "rev-vdW-DF2": -0.87, "r²SCAN+rVV10": -0.9, "optB88-vdW": -0.89, "RPBE": -0.63}, {"member": "NiSi(010)", "rev-vdW-DF2": -0.71, "r²SCAN+rVV10": -0.78, "optB88-vdW": -0.75, "RPBE": -0.63}, {"member": "PtSi(011)", "note": "O* moves an atom of the slab by 1.6 Å, so it doesn't simply lie on the face as that was cut.", "rev-vdW-DF2": 0.52, "r²SCAN+rVV10": 0.54, "optB88-vdW": 0.33, "RPBE": 0.0}, {"member": "ScSi(010)", "rev-vdW-DF2": 0.09, "r²SCAN+rVV10": 0.17, "optB88-vdW": -0.01, "RPBE": 0.09}], "agreement": {"margin": 0.05, "all methods but RPBE": {"on_each_member's_sign": {"agree": 3, "disagree": 0, "too_close_to_tell": 1}, "on_each_pair's_order": {"agree": 6, "disagree": 0}}, "all methods": {"on_each_member's_sign": {"agree": 2, "disagree": 0, "too_close_to_tell": 2}, "on_each_pair's_order": {"agree": 4, "disagree": 1, "too_close_to_tell": 1}}, "r²SCAN+rVV10 against rev-vdW-DF2": {"on_each_member's_sign": {"agree": 4, "disagree": 0}, "on_each_pair's_order": {"agree": 6, "disagree": 0}, "mean_difference": 0.0, "mean_absolute_difference_as_percent_of_the_mean_size": 9.1, "mean_absolute_difference_in_changes_between_members_as_percent_of_their_mean_size": 10.1}, "optB88-vdW against rev-vdW-DF2": {"on_each_member's_sign": {"agree": 3, "disagree": 0, "too_close_to_tell": 1}, "on_each_pair's_order": {"agree": 6, "disagree": 0}, "mean_difference": -0.0875, "mean_absolute_difference_as_percent_of_the_mean_size": 16.0, "mean_absolute_difference_in_changes_between_members_as_percent_of_their_mean_size": 11.5}, "RPBE against rev-vdW-DF2": {"on_each_member's_sign": {"agree": 3, "disagree": 0, "too_close_to_tell": 1}, "on_each_pair's_order": {"agree": 4, "disagree": 1, "too_close_to_tell": 1}, "mean_difference": -0.05, "mean_absolute_difference_as_percent_of_the_mean_size": 38.4, "mean_absolute_difference_in_changes_between_members_as_percent_of_their_mean_size": 47.5}}}, {"quantity": "the barrier, as the rise from the reactants to the highest of them, the top and the products, in eV", "methods_and_checks": ["Plane-wave PAW DFT. rev-vdW-DF2 made the structures and vibrations, from starts that learned potentials proposed, and r²SCAN+rVV10, optB88-vdW and RPBE are single points on those structures. optB88-vdW is close kin to rev-vdW-DF2, so their agreement shows little, and RPBE has no dispersion, so it binds large fragments too weakly. A star marks what is adsorbed. Each fragment is alone in its cell on a clean face, where a film that grows is crowded and rough. Energies are electronic, with no zero-point energy unless they say so. Against 15 barriers of small molecules on Ru, Rh, Ir and NiAl, derived from measurements (three are those of functionals that match molecular beams, one of them RPBE), the mean absolute error was 0.41 eV (46% of the mean size) in rev-vdW-DF2, 0.50 (55%) in r²SCAN+rVV10, 0.35 (39%) in optB88-vdW and 0.16 (18%) in RPBE. On average rev-vdW-DF2 put the 7 from the gas 0.56 eV (77%) too low, the 5 splittings on the surface 0.29 eV (31%) too low and the 3 recombinations 0.28 eV (22%) too high. In rev-vdW-DF2, 29 differences between them of over 0.2 eV (0.87 on average) were 58% off, and 86% had the right sign. So rev-vdW-DF2 missed our pass mark (0.2 eV and 25%, with differences under 50% off and 85% right in sign). RPBE met it. Trends between faces are barely tested. No measured case had a halogen, a precursor or a large ligand, or was on Mo or a silicide."], "members": [{"member": "Mo(111)", "rev-vdW-DF2": 0.75, "r²SCAN+rVV10": 0.88, "optB88-vdW": 0.75, "RPBE": 0.7}, {"member": "NiSi(010)", "rev-vdW-DF2": 1.42, "r²SCAN+rVV10": 1.61, "optB88-vdW": 1.45, "RPBE": 1.51}, {"member": "PtSi(011)", "note": "O* moves an atom of the slab by 1.6 Å, so it doesn't simply lie on the face as that was cut. ", "rev-vdW-DF2": 1.6, "r²SCAN+rVV10": 1.71, "optB88-vdW": 1.49, "RPBE": 1.11}, {"member": "ScSi(010)", "rev-vdW-DF2": 1.64, "r²SCAN+rVV10": 1.86, "optB88-vdW": 1.6, "RPBE": 1.86}], "agreement": {"margin": 0.05, "all methods but RPBE": {"on_each_member's_sign": {"agree": 4, "disagree": 0}, "on_each_pair's_order": {"agree": 4, "disagree": 0, "too_close_to_tell": 2}}, "all methods": {"on_each_member's_sign": {"agree": 4, "disagree": 0}, "on_each_pair's_order": {"agree": 4, "disagree": 1, "too_close_to_tell": 1}}, "r²SCAN+rVV10 against rev-vdW-DF2": {"on_each_member's_sign": {"agree": 4, "disagree": 0}, "on_each_pair's_order": {"agree": 5, "disagree": 0, "too_close_to_tell": 1}, "mean_difference": 0.163, "mean_absolute_difference_as_percent_of_the_mean_size": 12.0, "mean_absolute_difference_in_changes_between_members_as_percent_of_their_mean_size": 13.7}, "optB88-vdW against rev-vdW-DF2": {"on_each_member's_sign": {"agree": 4, "disagree": 0}, "on_each_pair's_order": {"agree": 4, "disagree": 0, "too_close_to_tell": 2}, "mean_difference": -0.03, "mean_absolute_difference_as_percent_of_the_mean_size": 3.3, "mean_absolute_difference_in_changes_between_members_as_percent_of_their_mean_size": 16.1}, "RPBE against rev-vdW-DF2": {"on_each_member's_sign": {"agree": 4, "disagree": 0}, "on_each_pair's_order": {"agree": 4, "disagree": 1, "too_close_to_tell": 1}, "mean_difference": -0.0575, "mean_absolute_difference_as_percent_of_the_mean_size": 15.7, "mean_absolute_difference_in_changes_between_members_as_percent_of_their_mean_size": 79.6}}}]}